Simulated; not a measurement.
{"formula": "YRh", "space_group": "Pm-3m", "property": "relaxed structure and ground state", "method": {"name": "PBEsol", "program": "VASP 6.6.1", "in_general": "The crystal is relaxed with density functional theory in VASP, a plane-wave PAW code, using PBEsol, a GGA functional, with spin. DFT starts from a learned potential's guess (PET-MAD or PET-OMat) where that lies near the starting structure, and from the starting structure too where the guess goes far. A few collinear magnetic orders are tried wherever a moment survives, and the relaxation keeps the starting symmetry unless such an order lowers it. All this is at 0 K, for perfectly ordered crystals, without zero-point energy, spin–orbit coupling, a Hubbard U or long-range dispersion forces. VASP gives the energies, forces and stresses, and our own optimiser moves the atoms and the cell, with the stress corrected for the finite cutoff."}, "values": {"volume_Å3_per_atom": 19.37, "density_g_per_cm3": 8.22, "formation_energy_eV_per_atom": -0.801, "band_gap_eV": 0.0, "magnetic_order": "none"}, "structure": {"cell": {"a": 3.384}, "sites": [["Y", "1a", 0, 0, 0], ["Rh", "1b", 0.5, 0.5, 0.5]], "relaxed_in": "PBEsol", "starting_structure": "a measured one from the Crystallography Open Database", "before_relaxation": {"space_group": "Pm-3m", "cell": {"a": 3.407}, "sites": [["Y", "1a", 0, 0, 0], ["Rh", "1b", 0.5, 0.5, 0.5]]}}, "measured": ["Measured at an unlisted temperature: a = 3.407 Å (Dwight et al., Acta Crystallographica 18, 835, 1965; COD 2310893). The relaxed volume is 2.0% smaller."], "notes_on_the_results": {"notes": ["Relaxed YRh: space group Pm-3m, 2 atoms in the primitive cell, 19.37 Å³ per atom, 8.22 g/cm³", "Neighbours: Y has 8 Rh at 2.93 Å and 6 Y at 3.38 Å. Rh has 8 Y at 2.93 Å and 6 Rh at 3.38 Å.", "Formation energy: −0.801 eV per atom, from hcp Y (space group P6_3/mmc) and fcc Rh (space group Fm-3m).", "Magnetism: no moments. No lower state came from starting with parallel spins.", "Band gap (PBEsol): none, so it is a metal. The density of states at the Fermi level, averaged over about 0.1 eV, is 0.47 per eV per atom."]}, "run_times": {"this_calculation": ["VASP, PBEsol single point, 3 runs (2 atoms, light settings): from 9 s (11×11×11 k-mesh) to 21 s (11×11×11 k-mesh, spin-polarised) on 16 vCPUs, summing to 44 s.", "The learned potential PET-OMat, finite-difference Hessian to precondition DFT's relaxation, 2 runs (2 atoms): 8 to 11 s each on 4 vCPUs (Intel Xeon).", "VASP, PBEsol relaxation, 2 runs (2 atoms, 3 steps): 25 s (2,916 k-points) and 27 s (1,372 k-points) on 16 vCPUs (AMD EPYC).", "VASP, PBEsol single point with band energies (2 atoms, 1,024 k-points, bands at 118 k-points): 20 s on 16 vCPUs (AMD EPYC).", "Together these used 32 vCPU-minutes."]}}